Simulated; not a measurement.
{"formula": "Ag2CuSnS4", "space_group": "I-4", "property": "electric field gradients and quadrupole couplings", "method": {"name": "r²SCAN", "program": "dft", "known_error": "In our tests on 74 crystals, 83 quadrupole couplings of various elements lay typically 10% from the measured ones, and within 25% four times in five, though small ones can be far off."}, "notes": ["The gradients are for atoms at rest. Vzz is the tensor's principal value of largest size. A coupling is the size of eQVzz/h, for the isotope's tabulated quadrupole moment Q (Stone, IAEA, INDC(NDS)-0833, 2021). A site's number counts its element's sites in the structure's order.", "Spin–orbit coupling is left out, which can move the gradients at and beside Sn. In our tests it moved some heavy elements' by next to nothing, and Bi's in Bi₂Se₃ by over half."], "caution": "Some of these results are doubtful; see the notes after them.", "values": {"sites": {"Ag1": {"Vzz_1e21_V_per_m2": 1.92, "asymmetry": 0.0}, "Ag2": {"Vzz_1e21_V_per_m2": 3.01, "asymmetry": 0.0}, "Cu": {"Vzz_1e21_V_per_m2": -0.79, "asymmetry": 0.0, "Vzz_axis": "along c", "isotope": "63Cu", "quadrupole_coupling_size_MHz": 4.22, "highest_NQR_line_MHz": 2.11}, "Sn": {"Vzz_1e21_V_per_m2": -0.94, "asymmetry": 0.0}, "S": {"Vzz_1e21_V_per_m2": 10.7, "asymmetry": 0.13, "isotope": "33S", "quadrupole_coupling_size_MHz": 17.9, "highest_NQR_line_MHz": 9.0}}}, "structure": {"cell": {"a": 5.699, "c": 10.922}, "sites": [["Ag", "2a", 0, 0, 0], ["Ag", "2c", 0, 0.5, 0.25], ["Cu", "2b", 0, 0, 0.5], ["Sn", "2d", 0, 0.5, 0.75], ["S", "8g", 0.2245, 0.2385, 0.6188]], "relaxed_in": "r²SCAN", "starting_structure": "a calculated one from the Alexandria database"}, "ground_state": {"method": "r²SCAN", "program": "dft", "energy_above_hull_meV_per_atom": 18, "magnetic_order": "none"}, "notes_on_the_results": {"notes": ["By Löwdin's projections, Cu's d orbitals hold 9.66 electrons, and dxy + dx²−y² − (dxz + dyz)/2 − dz² is −0.01, with z along the axis of Vzz. These counts move charge from anions to cations, so they compare only between sites with like neighbours, and to about 0.03 electron. A positive imbalance makes Vzz more positive, but uneven p orbitals, which aren't counted, often outweigh it.", "At Ag1, Ag2, Sn and S, a coarser mesh of k-points may change the gradient by up to a quarter, or by 0.04 × 10²¹ V/m² where it is small."]}, "run_times": {"this_property": ["r²SCAN single point with electric field gradients, 2 runs (8 atoms): 17 s (1,024 k-points) and 26 s (2,304 k-points) on 16 vCPUs (AMD EPYC).", "r²SCAN single point (8 atoms, 576 k-points): 39 s on 4 vCPUs (AMD EPYC).", "Together these used 14 vCPU-minutes."]}}